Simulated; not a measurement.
{"formula": "Rb4H3Cl", "space_group": "Cmmm", "property": "effective masses", "method": {"name": "r²SCAN+rVV10 without spin–orbit coupling or phonons, as the bare bands' conductivity masses, averaged over each edge's carriers at 300 K", "program": "The DFT code and BoltzTraP2 26.3.1", "known_error": "In our tests against HSE06 with spin–orbit coupling, r²SCAN's mean masses were 8% off for the electrons of 12 semiconductors and 13% off for the holes of nine, which were mostly too light."}, "notes": ["A carrier's mass is the harmonic mean over directions.", "The distance to the next band is the least at one k-point, among the states within 0.1 eV of the edge.", "Coordinates of k are in the reciprocal axes of the conventional cell.", "The remaining notes are on the crystal's structure and ground state.", "The gap in r²SCAN+rVV10 is typically 20 to 30% too narrow, by our tests."], "values": {"electron_mass_mₑ": 0.75, "electron_masses_by_direction_mₑ": {"along a": 0.5, "along c": 0.69, "along b": 1.8}, "electron_density_of_states_mass_mₑ": 0.95, "effective_density_of_conduction_states_at_300_K_per_cm3": 2.3e+19, "conduction_bottom_at": "Γ", "distance_to_the_next_conduction_band_eV": 0.28, "hole_mass_mₑ": 1.4, "hole_masses_by_direction_mₑ": {"along c": 1.3, "along a": 1.5, "along b": 1.5}, "hole_density_of_states_mass_mₑ": 2.2, "effective_density_of_valence_states_at_300_K_per_cm3": 8.3e+19, "valence_top_at": "zone-boundary point k = (0, 1, 0.5)", "distance_to_the_next_valence_band_eV": 0.37}, "structure": {"cell": {"a": 8.709, "b": 12.31, "c": 4.34}, "sites": [["Rb", "4g", 0.2683, 0, 0], ["Rb", "4j", 0, 0.2586, 0.5], ["H", "2c", 0.5, 0, 0.5], ["H", "4e", 0.25, 0.25, 0], ["Cl", "2d", 0, 0, 0.5]], "relaxed_in": "r²SCAN+rVV10", "starting_structure": "a calculated one from the Alexandria database"}, "ground_state": {"method": "r²SCAN+rVV10", "program": "dft", "energy_above_hull_meV_per_atom": 15, "magnetic_order": "none"}, "notes_on_the_results": {"notes": ["The valence band comes within 0.02 eV of its top at Γ too."]}, "run_times": {"this_property": ["r²SCAN+rVV10 single point with band energies, 2 runs (8 atoms, 54 k-points): 8 s (bands at 29 k-points) and 10 s (bands at 48 k-points) on 4 vCPUs (Intel Xeon).", "r²SCAN+rVV10 single point with band energies, 4 runs (8 atoms, 54 k-points): from 4 s (bands at 254 k-points) to 9 s (bands at 320 k-points) on 16 vCPUs (Intel Xeon), summing to 29 s.", "BoltzTraP2, band interpolation and Boltzmann transport (8 atoms, 4 bands, 563 irreducible k-points): 17 s on 4 vCPUs (Intel Xeon).", "Together these used 10 vCPU-minutes."]}}